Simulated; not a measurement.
{"formula": "La4SiSe2S", "space_group": "P2/m", "property": "orbital make-up of the electronic states", "method": {"name": "r²SCAN+rVV10, with Löwdin's projections of the states", "program": "our DFT code", "known_error": "In our tests on 61 crystals, our DFT code and VASP agreed within 0.05 eV on a centre and 1 point on a share nine times in ten, but another choice of orbitals often changes a share by 10 to 60% of itself, and typically moves a centre by 0.1 eV, or by 0.3 for an early metal's d and 0.7 for a metal's p."}, "notes": ["Our DFT code projects the states on free atoms' orbitals, made orthogonal by Löwdin's method, and our own script averages over energy, so counts and shares are approximate.", "A shell's centre is the mean energy of the middle 80% of its filled states, over all its element's atoms, and its marks are the means around their 10% and 90% points. Its count includes its share of the bonds, so a formally empty shell has one too.", "Energies are from the Fermi level, and states are counted down to −12 eV, or −17 for La 5d, Si 3p, Se 4p and S 3p. A shell may have gaps between its marks, so its centre is a mean and needn't be a level. Weight in a distant band can pull a mark far out, and the centre too.", "Densities of states are of both spins, and are converged to about 5%, except beside narrow peaks and in dips. Those at the Fermi level are averaged over about 0.1 eV, so beside a steep edge they take in its tail.", "The rest of the states lies in shells that aren't named, such as most elements' outer s, or in no orbital, as between the atoms. Most metals' empty p shells aren't projected on, so their neighbours' counts and shares take in part of that weight.", "The d shell of La is wide enough to take in part of the neighbours' states, so its weight in the filled states and at the Fermi level can be too high.", "The f shell of La is empty in the free atom, so its count is mixed in from other states, and its weight in the filled states and at the Fermi level depends much on the projection.", "These states are calculated without spin–orbit coupling, which would split Se 4p."], "structure": {"cell": {"a": 7.403, "b": 4.294, "c": 7.492, "beta": 109.34}, "sites": [["La", "2m", 0.2522, 0, 0.7627], ["La", "2n", 0.2457, 0.5, 0.239], ["Si", "1a", 0, 0, 0], ["Se", "1f", 0, 0.5, 0.5], ["Se", "1g", 0.5, 0, 0.5], ["S", "1e", 0.5, 0.5, 0]], "relaxed_in": "r²SCAN+rVV10", "starting_structure": "a calculated one from the Alexandria database"}, "values": {"filled_shells": {"La 5d": {"electrons_per_atom": 2.0, "centre_eV": null, "lower_mark_eV": null, "upper_mark_eV": -0.4}, "La 4f": {"electrons_per_atom": 0.2, "centre_eV": -2.21, "lower_mark_eV": -4.5, "upper_mark_eV": -0.2}, "Si 3p": {"electrons_per_atom": 3.0, "centre_eV": -1.47, "lower_mark_eV": -2.0, "upper_mark_eV": -1.0}, "Se 4p": {"electrons_per_atom": 4.5, "centre_eV": -4.08, "lower_mark_eV": -4.8, "upper_mark_eV": -3.5}, "S 3p": {"electrons_per_atom": 4.6, "centre_eV": -4.42, "lower_mark_eV": -5.0, "upper_mark_eV": -3.7}}, "states_at_the_fermi_level_per_eV_per_atom": 0.41, "mean_states_per_eV_per_atom_in_ranges_from_the_fermi_level": {"−1.5 to 0 eV": 0.43, "−0.3 to 0 eV": 0.38, "0 to 0.3 eV": 0.4, "0 to 1.5 eV": 0.74}, "shares_at_the_fermi_level_percent": {"La 5d": 73, "La 4f": 13, "Si 3p": 4, "Se 4p": 4, "S 3p": 1, "the rest": 5}, "states_at_the_fermi_level_per_eV_per_atom_of_its_element": {"La 5d": 0.6, "La 4f": 0.1, "Si 3p": 0.14, "Se 4p": 0.066, "S 3p": 0.04}}, "ground_state": {"method": "r²SCAN+rVV10", "program": "our DFT code", "energy_above_hull_meV_per_atom": 10, "magnetic_order": "none"}, "notes_on_the_results": {"notes": ["Part of La 5d lies far down, among the s bands, which pull its lower mark down to −8.2 eV, and can pull its centre too, which comes out at −2.93 eV, so neither is given as a value.", "Within 1.5 eV of the Fermi level the density of states, per eV and atom and averaged over about 0.1 eV, is highest (1.69) at the upper end of that range. Within 1.5 eV of the Fermi level it is lowest (0.12) at −0.85 eV."]}, "run_times": {"this_property": ["Our DFT code, r²SCAN+rVV10 single point with density of states (8 atoms, 200 k-points, 1,500-point k-mesh for the density of states): 43 s on 16 vCPUs (Intel Xeon)."]}}